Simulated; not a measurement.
{"formula": "TmZrSb", "space_group": "I4/mmm", "property": "phonon-limited electrical resistivity", "method": {"name": "An attempt at harmonic phonons and their coupling to each spin's electrons by linear response in PBEsol, without spin–orbit coupling", "program": "our DFT code", "known_error": "It leaves out magnons and disorder of the spins, and in our tests it gave 0.24 to 0.79 times the measured resistivities of seven magnets that are ordered at 300 K, and Fe's current a polarisation of 21%, against 77% measured in a film (arXiv:2412.20531), but no crystal in those tests has 4f moments."}, "notes": ["It's in PBEsol since we don't run r²SCAN's linear response on magnets.", "The remaining notes are on the crystal's structure and ground state.", "Tm is calculated as trivalent, with its 4f electrons held in the core, so their moment and levels are left out. Its PAW file is pslibrary's, regenerated with an added f projector that was set by agreement with VASP.", "The ground state's values with spin–orbit coupling are our DFT code's without it, plus the changes that VASP finds in r²SCAN, since our DFT code can't add it with our PAW files that hold 4f electrons in the core."], "caution": "The crystal's structure or ground state is in some doubt; see the notes after the results.", "structure": {"cell": {"a": 4.247, "c": 16.414}, "sites": [["Tm", "4e", 0, 0, 0.1758], ["Zr", "4c", 0, 0.5, 0], ["Sb", "4e", 0, 0, 0.3648]], "relaxed_in": "r²SCAN", "starting_structure": "a calculated one from the Materials Project"}, "values": {"resistivity_300K_microohm_cm": null}, "ground_state": {"method": "r²SCAN", "program": "our DFT code", "energy_above_hull_meV_per_atom": 0, "magnetic_order_without_4f_moments": "ferromagnetic", "kind_of_order_is_decided_in_this_method": false}, "notes_on_the_results": {"notes": ["No value is given. PBEsol loses its moments, so the response would be of another state than the ground state's. Either state may be the real one.", "The remaining notes are on the crystal's structure and ground state.", "The magnetic order is undecided, since the lowest states are too close to rank with confidence. DFT often gives a metal weak moments, outside its 4f shells, that the real one lacks, so this one's may not be real. In the real crystal, ordered 4f spins can induce such weak moments, and set their order."]}, "run_times": {"this_property": ["Our DFT code, PBEsol single point, 3 runs (6 atoms): from 8 s (64 k-points, spin-polarised) to 22 s (576 k-points, spin-polarised) on 4 vCPUs (AMD EPYC), summing to 41 s.", "Our DFT code, PBEsol relaxation (6 atoms, 243 k-points, 7 steps): 28 s on 4 vCPUs (AMD EPYC).", "Together these used 4.6 vCPU-minutes."]}}